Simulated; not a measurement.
{"formula": "Ba2MgAs2", "space_group": "Cmc2_1", "property": "point defect", "of": {"defect": "As vacancy", "site": ["As", "4a", 0, 0.4437, 0.8031]}, "method": {"name": "r²SCAN+rVV10 supercell at one k-point, searched from several starting structures in PBEsol, corrected for its size, and set against HSE06's band edges", "program": "VASP 6.6.1, with our DFT code for the band edges and the permittivity, and pydefect 0.10.1 for the correction", "known_error": "Seven anion vacancies' levels were 0.6 eV from measured ones on average; formation energies were 0.5 eV off for Schottky and Frenkel pairs, nearly all in halides, and a like calculation of neutral oxygen vacancies was 0.8 eV off."}, "notes": ["Charges from +3 to −1 were calculated, in a supercell of 50 atoms whose images lie 12.1 Å apart. There, at one mean-value k-point, away from Γ, VASP relaxed eleven defect structures with PBEsol, and then, with r²SCAN+rVV10, the best at each charge that the defect held. A relaxation stops, often at its first step in the second functional, once it is predicted to gain under 4 meV more in the first or 8 meV in the second, and that gain is counted. One that runs out of steps may have up to 50 meV left. The size correction (after Kumagai and Oba) uses a static permittivity of 15.2 to 15.7 by axis. Of two sites it is on the one that is lowest at a charge of +3, by 0.42 eV in PBEsol. Its other charges were started only there, and on another site its levels may differ.", "The remaining notes are on the crystal's structure and ground state.", "The gap in r²SCAN+rVV10 is typically 20 to 30% too narrow, by our tests."], "caution": "Some of these results are doubtful; see the notes after them.", "values": {"host_band_gap_eV": 1.46, "stable_charges": [2, 1, 0], "transition_levels": [{"charges": "+2/+1", "above_valence_band_eV": 0.7, "below_conduction_band_eV": 0.76}, {"charges": "+1/0", "above_valence_band_eV": 1.44, "below_conduction_band_eV": 0.02, "kind": "shallow donor"}], "formation_energy_with_fermi_level_at_valence_band_top_eV": {"+2": -0.76, "+1": -0.06, "0": 1.38}, "formation_energy_with_fermi_level_in_mid_gap_eV": 0.67, "growth_for_these_energies": {"favours_the_defect": "most", "chemical_potentials_from_elements_at_0_K_eV": {"As": -2.71}, "in_equilibrium_with": ["solid Ba₂₀As₁₃ from the Materials Project", "solid Ba₂Mg₁₇ from the Materials Project"]}, "opposite_growth": {"chemical_potentials_from_elements_at_0_K_eV": {"As": -1.17}, "in_equilibrium_with": ["solid BaMg₂As₂ from the Materials Project", "solid Ba₅As₄ (structure by analogy)"], "adds_to_formation_energy_eV": 1.54}, "unpaired_electrons": {"+2": 1, "+1": 0}, "capture_of_a_carrier": {"charge_before": 2, "captures": "electron", "zero_phonon_line_eV": 0.76, "relaxation_energy_eV": 0.23, "mean_phonon_energy_meV": 19, "huang_rhys_factor": 11.9, "classical_barrier_to_nonradiative_capture_eV": 0.31, "emission_peak_if_radiative_eV": 0.53, "emission_width_at_300_K_eV": 0.26}}, "structure": {"cell": {"a": 4.58, "b": 17.3, "c": 8.138}, "sites": [["Ba", "4a", 0, 0.0422, 0], ["Ba", "4a", 0, 0.2037, 0.3275], ["Mg", "4a", 0, 0.4072, 0.1411], ["As", "4a", 0, 0.168, 0.7135], ["As", "4a", 0, 0.4437, 0.8031]], "relaxed_in": "r²SCAN+rVV10", "starting_structure": "a calculated one from the Open Quantum Materials Database"}, "ground_state": {"method": "r²SCAN+rVV10", "program": "our DFT code", "energy_above_hull_meV_per_atom": 0, "magnetic_order": "none"}, "notes_on_the_results": {"notes": ["Aligned by the mean electrostatic potential, HSE06's valence-band top lies 0.23 eV below r²SCAN+rVV10's, and its conduction-band bottom 0.12 eV above r²SCAN+rVV10's, whose gap is 1.11 eV with the supercell's settings. Unless it is said below, a deep level stays put while those edges move, so its depth changes by that edge's shift.", "The level (+1/0) is shallow: no deeper state of its electron was found by a search that began in PBEsol, and a hydrogen-like model with a calculated band mass of 0.42 free-electron masses binds it by roughly 0.024 eV.", "At a charge of +2, with one unpaired electron and 48% of the atoms' spin on five Ba, its 2 nearest Mg (at first 2.82 to 2.90 Å away) move about 0.4 Å outwards, and its 6 nearest Ba (at first 3.27 to 3.43 Å away) move about 0.05 Å outwards. At a charge of +1, its 2 nearest Mg (at first 2.82 to 2.90 Å away) move about 0.2 Å outwards, and its 6 nearest Ba (at first 3.27 to 3.43 Å away) move by under 0.05 Å on average.", "At a charge of +2 the defect can capture an electron from the conduction-band bottom, which frees 0.76 eV. The atoms then move, by 2.4 amu^½ Å in mass-weighted distance, and give 0.23 eV to phonons, so the emission peaks at 0.53 eV. Of that relaxation, 0.11 eV is the correction for the cell's size, mostly for the ions' polarisation beyond it. The motion and its forces are only those within the cell. By the forces that set off that motion, the phonons' mean energy is 19 meV, and so the Huang–Rhys factor is 12. That makes the band 0.16 eV wide at half its height in the cold, and 0.26 eV at 300 K. The two states' parabolas cross 0.31 eV up, which is the classical barrier to capture without light. Any error in HSE06's gap passes into these energies. Stiff modes rule the phonons' mean energy, so the Huang–Rhys factor is a lower bound. In our tests in GaN, this method's emission peaks were 0.15 to 0.9 eV too low.", "No search was made for a distortion that traps its electron on the host's atoms, and one so light is taken to stay free.", "These numbers aren't settled, and are only for information. With the Fermi level at the valence-band top, the formation energy came out at −0.71 eV at a charge of +3.", "With the Fermi level at the valence-band top, the formation energy is 3.31 eV at a charge of −1. By these runs that charge is never stable, and in a larger cell the defect may not keep it.", "With the Fermi level less than 0.38 eV above the valence-band top its energy is below zero, so it would form until it had pushed the Fermi level back.", "Another form of this crystal is 2 meV per atom lower, so this one may be unstable to a distortion that this supercell can't hold."]}, "run_times": {"this_property": ["Our DFT code, r²SCAN single point, 2 runs (10 atoms): 12 s (36 k-points) and 25 s (144 k-points) on 4 vCPUs (AMD EPYC).", "Our DFT code, r²SCAN single point with band energies, 2 runs (10 atoms, 36 k-points): 18 s (bands at 17 k-points) and 36 s (bands at 62 k-points) on 4 vCPUs (AMD EPYC).", "Our DFT code, HSE06 single point with band energies (10 atoms, 48 k-points, bands at 2 k-points): 2.8 min on 16 vCPUs (AMD EPYC).", "Our DFT code, r²SCAN single point with band energies (10 atoms, 80 k-points, bands at 4 k-points): 18 s on 4 vCPUs (AMD EPYC).", "Our DFT code, r²SCAN DFPT Γ-point phonons, permittivity and Born charges with their ground state (10 atoms, 80 k-points, further k-points of its own for the field's response): 79 s on 16 vCPUs (AMD EPYC).", "pydefect, finite-size charge corrections, 15 runs: 2 to 3 s each on 4 vCPUs (AMD EPYC), summing to 43 s.", "Its runs, timed or not, include those on the perfect crystal, and any on an element, but not those behind its hull of competing phases."]}}